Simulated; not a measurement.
{"step": "CH3NCH* → CH2NCH* + H*", "face": "ε-TaN(10-11)", "about": "Part of a network of reactions for the thermal atomic layer deposition of TaN on itself. The slab was cut from the crystal at rev-vdW-DF2's lattice (a = 5.210, c = 2.913 Å), and is 9.2 Å thick, with its lowest 58% of atoms held and N outermost. In rev-vdW-DF2 it had the lowest surface energy of 12 endings with the film's own formula, of 4 low-index faces that aren't polar, each in its smallest cell. In rev-vdW-DF2's tests of this slab with Cl, CO and an adatom, a finer k-mesh than the energies' moved an energy of adsorption by up to 0.02 eV (0.7%), a wider cell (where the site was the same) by 0.006 eV (0.3%), and more held layers by 0.03 eV (1.1%), where the percentages are of those energies' mean size. Vibrations are taken on a rigid slab, so by the reduced mass the stretch of a bond to one of its N, other than H's, can be a quarter or more too low. The film is taken to be this form of the crystal, though it may grow in another, or be amorphous.", "method": "Plane-wave PAW DFT in our DFT code. rev-vdW-DF2 made the structures and vibrations, from starts that learned potentials proposed, and r²SCAN+rVV10, optB88-vdW and RPBE are single points on those structures. optB88-vdW is close kin to rev-vdW-DF2, so their agreement shows little, and RPBE has no dispersion, so it binds large fragments too weakly. A star marks what is adsorbed. Each fragment is alone in its cell on a clean face, where a film that grows is crowded and rough. Energies are electronic, with no zero-point energy unless they say so. The slab is Ta48N48, with its lowest 56 atoms held, in a cell of 1.12 nm² by 25 Å, with a dipole correction. Its k-mesh is 2×2 shifted for structures and 3×3 shifted for energies, which are extrapolated from a Gaussian smearing of 0.2 eV. Each energy had a search for lower electronic states. rev-vdW-DF2's also tested for a magnet, and the other methods have spin only where it found one. Wavenumbers are with the slab held still, so by the reduced mass the stretch of a bond to one of its atoms is too low, by up to about half where that atom is much the lighter. Reactants and products are each at their lowest found, and apart, from runs that aren't among those timed here. Atoms count as bonded within 1.22 times the sum of their covalent radii plus 0.1 Å, and hollows of different stacking aren't told apart.", "search": "The learned potential PET-MAD began 18 scans and 40 guesses with the bonds half made, and refined the lowest, which it also tried at 24 other places. Another learned potential climbed from 32 copies of the lowest tops. DFT tried 3 of the lowest paths, and a lower one may exist. Moves between sites and conformers are taken to be faster than the step. One calculator jumped between all these structures, which is the likely cause of any warning on its trajectory's energy.", "known_errors": ["Against 15 barriers of small molecules on Ru, Rh, Ir and NiAl, derived from measurements (three are those of functionals that match molecular beams, one of them RPBE), the mean absolute error was 0.41 eV (46% of the mean size) in rev-vdW-DF2, 0.50 (55%) in r²SCAN+rVV10, 0.35 (39%) in optB88-vdW and 0.16 (18%) in RPBE. On average rev-vdW-DF2 put the 7 from the gas 0.56 eV (77%) too low, the 5 splittings on the surface 0.29 eV (31%) too low and the 3 recombinations 0.28 eV (22%) too high. In rev-vdW-DF2, 29 differences between them of over 0.2 eV (0.87 on average) were 58% off, and 86% had the right sign. So rev-vdW-DF2 missed our pass mark (0.2 eV and 25%, with differences under 50% off and 85% right in sign). RPBE met it. Trends between faces are barely tested. No measured case had a halogen, a precursor or a large ligand, or was on Mo or a silicide.", "A random 162 steps were searched again on PET-MAD alone, about three times as hard and from another seed. In rev-vdW-DF2 its top was over 0.1 eV lower (about 14% of a typical barrier) in 24, and that much higher in 11. Only 10 of the lower ones were converged saddles that lead to the products, and those were at most 0.5 eV lower.", "As a test of the program alone, VASP made r²SCAN+rVV10 single points on the same structures for 1099 steps of smaller fragments without spin. Its barriers differed from our DFT code's by a mean 0.004 eV (0.6% of their mean size), and by at most 0.03."], "outcome": "The top is a saddle that was converged on DFT's forces, with a negative curvature along its mode. DFT relaxations from its two sides gave the structures before and after it. Those could stop at 0.05 eV/Å, so either may be a shelf and no true minimum.", "top_above_the_reactants_eV": {"rev-vdW-DF2": 1.21, "r²SCAN+rVV10": 1.21, "optB88-vdW": 1.29, "RPBE": 1.37, "range": "0.16 eV, 13% of their mean size (0.08 eV without RPBE)"}, "reaction_energy_eV": {"rev-vdW-DF2": -0.49, "r²SCAN+rVV10": -0.57, "optB88-vdW": -0.49, "RPBE": -0.3, "range": "0.27 eV, 58% of their mean size (0.08 eV without RPBE)", "signs": "agree"}, "rates": {"about": "By transition-state theory, at kT/h over the highest in free energy of the top and the two sides, with no tunnelling, diffusion or count of equivalent paths. Where two fragments meet, a constant is per site, and is to be multiplied by both coverages. The adsorbate's atoms vibrate harmonically on a rigid slab, with imaginary modes and those under 50 cm⁻¹ raised to that, which understates the entropy of what is loosely bound.", "°C": [200, 300, 400], "forward": {"rev-vdW-DF2_zero_point_change_to_the_top_eV": -0.14, "rev-vdW-DF2_prefactor_over_the_top_at_300_°C_per_s": "2.2e+12", "log10_rate_constant_per_s": {"rev-vdW-DF2": [0.9, 2.9, 4.3], "r²SCAN+rVV10": [0.9, 2.9, 4.4], "optB88-vdW": [0.0, 2.2, 3.7], "RPBE": [-0.8, 1.5, 3.1], "range": [1.7, 1.4, 1.3], "range_without_RPBE": [0.9, 0.7, 0.7]}}, "backward": {"rev-vdW-DF2_zero_point_change_to_the_top_eV": -0.02, "rev-vdW-DF2_prefactor_over_the_top_at_300_°C_per_s": "8.5e+12", "log10_rate_constant_per_s": {"rev-vdW-DF2": [-5.0, -1.9, 0.4], "r²SCAN+rVV10": [-5.9, -2.6, -0.2], "optB88-vdW": [-5.9, -2.6, -0.2], "RPBE": [-4.7, -1.6, 0.6], "range": [1.2, 1.0, 0.8], "range_without_RPBE": [0.9, 0.7, 0.6]}}}, "in_rev-vdW-DF2": {"apart": {"CH3NCH*": "C to 3 Ta; N to 2 Ta", "CH2NCH*": "C to 2 Ta; N to 3 Ta; C to 1 Ta", "H*": "H to 2 Ta"}, "along_the_path": {"before": {"eV_against_the_top_on_the_structures_mesh": -0.67, "parting_C4–H5_Å": 1.15, "bonded": "C to 2 Ta; N to 3 Ta; C to 1 Ta; H to 1 Ta"}, "top": {"eV_against_the_top_on_the_structures_mesh": 0.0, "parting_C4–H5_Å": 1.44, "bonded": "C to 2 Ta; N to 3 Ta; C to 1 Ta; H to 1 N and 1 Ta"}, "after": {"eV_against_the_top_on_the_structures_mesh": -0.88, "parting_C4–H5_Å": 2.56, "bonded": "C to 2 Ta; N to 3 Ta; C to 1 Ta; H to 1 N"}}, "at_the_top": {"bonds_to_the_slab_Å": {"C1–Ta(s)": [2.14, 2.4], "N3–Ta(s)": [2.19, 2.6, 2.69], "C4–Ta(s)": [2.41], "H5–N(s)": [1.34], "H5–Ta(s)": [1.99]}, "own_bonds_Å": {"C1–H2": 1.1, "C1–N3": 1.42, "N3–C4": 1.45, "C4–H6": 1.1, "C4–H7": 1.1}, "bader_charge_e": -1.14, "bader_charges_e": {"C1": -0.33, "H2": 0.02, "N3": -1.19, "C4": -0.01, "H5": 0.27, "H6": 0.05, "H7": 0.06}, "work_function_eV": {"clean": 4.28, "with_it": 4.05}, "d_band_centre_of_the_bonded_atoms_when_clean_eV": 0.9, "largest_move_of_a_slab_atom_Å": 0.11, "wavenumbers_cm-1": "1317i 199 255 298 346 433 529 614 669 745 907 1022 1098 1145 1232 1248 1386 1631 2949 2959 3013", "structure_Å": "C1 0.00 0.00 0.78; H2 0.66 -0.06 1.67; N3 -0.80 -1.16 0.61; C4 -0.62 -2.29 1.49; H5 0.67 -2.70 1.02; H6 -0.15 -2.02 2.45; H7 -1.56 -2.83 1.69; Ta(s) 1.04 -0.88 -1.20; Ta(s) -0.22 1.70 -0.50; Ta(s) -2.45 -0.92 -0.82; Ta(s) -0.23 -3.52 -0.55; N(s) 1.55 -2.53 0.02"}}, "run_times": ["a search for a fragment's poses with the learned potential PET-MAD (103 atoms): 435 s on 16 vCPUs (AMD EPYC).", "a search for a step's saddles with the learned potential PET-MAD (103 atoms): 1,406 s on 16 vCPUs (Intel Xeon).", "rev-vdW-DF2 search for a saddle and its ends in our DFT code, with the learned potential PET-MAD choosing the steps, 2 runs (103 atoms): 661 to 1,863 s each on 16 vCPUs (AMD EPYC, Intel Xeon).", "rev-vdW-DF2 relaxation of a slab in our DFT code (96 atoms): 72 s on 16 vCPUs (AMD EPYC).", "rev-vdW-DF2 single point on a slab in our DFT code, with a search for lower electronic states, 3 runs (96 to 103 atoms): 51 to 1,257 s each on 16 vCPUs (Intel Xeon).", "r²SCAN+rVV10 single point on a slab in our DFT code, with a search for lower electronic states, 2 runs (96 to 103 atoms): 373 to 514 s each on 16 vCPUs (AMD EPYC, Intel Xeon).", "optB88-vdW single point on a slab in our DFT code, with a search for lower electronic states, 2 runs (96 to 103 atoms): 78 to 95 s each on 16 vCPUs (AMD EPYC).", "RPBE single point on a slab in our DFT code, with a search for lower electronic states, 2 runs (96 to 103 atoms): 116 to 153 s each on 16 vCPUs (Intel Xeon).", "searches for saddles and their ends with a learned potential, and not DFT (103 atoms): 26 s on one shared H100.", "rev-vdW-DF2 force constants of an adsorbate by finite differences in our DFT code, 2 runs (103 atoms): 649 to 838 s each on 16 vCPUs (Intel Xeon)."]}